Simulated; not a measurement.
{"formula": "As2O3", "space_group": "P2_1/c", "property": "an insulator's gap by self-consistent GW, with excitons in the screening", "method": {"name": "QSGW with the vertex, starting from the crystal as relaxed in r²SCAN+rVV10", "program": "VASP 6.6.1; our DFT code", "as_run": ["QSGW with the vertex, by VASP on top of our DFT code's G₀W₀, on the structure that r²SCAN+rVV10 relaxed in our DFT code, without spin–orbit coupling or phonons. Starting from HSE06, the levels and orbitals are iterated in both G and the screening, first plainly and then with the attraction between electrons and holes in the screening."], "by_quantity": ["band gap, least direct gap: QSGW with the vertex"], "in_general": "Quasiparticle self-consistent GW, with a vertex that adds the attraction between electrons and holes to its screening, and so removes most of plain QSGW's excess. A like method missed measured gaps by 0.3 eV on average over 101 crystals (Großmann and colleagues, 2025). Spin–orbit coupling and phonons, which both narrow gaps, are left out. Our DFT code calculates the first step and VASP the further cycles. Our own scripts extrapolate the first step in plane waves and k-points, add the cycles' change, corrected for their coarse mesh, and interpolate onto denser bands.", "caveats": ["The vertex's step is from 6 k-points, with 56 filled bands and 29 empty ones. The numerical error is about ±0.41 eV, its largest part from the vertex's bands and cycles."]}, "notes": ["QSGW with the vertex, by VASP on top of our DFT code's G₀W₀, on the structure that r²SCAN+rVV10 relaxed in our DFT code, without spin–orbit coupling or phonons. Starting from HSE06, the levels and orbitals are iterated in both G and the screening, first plainly and then with the attraction between electrons and holes in the screening.", "The attraction between electrons and holes makes the electrons screen more strongly, and that is what narrows the gap."], "structure": {"cell": {"a": 4.525, "b": 12.846, "c": 6.68, "beta": 127.92}, "sites": [["As", "4e", 0.1551, 0.1481, 0.1493], ["As", "4e", 0.2852, 0.099, 0.7412], ["O", "4e", -0.0005, 0.5998, 0.6564], ["O", "4e", 0.1408, 0.2177, 0.5678], ["O", "4e", 0.313, 0.6399, 0.4491]], "relaxed_in": "r²SCAN+rVV10", "starting_structure": "a measured one from the Crystallography Open Database"}, "values": {"band_gap_by_QSGW_with_the_vertex_in_eV": 6.65, "least_direct_gap_by_QSGW_with_the_vertex_in_eV": 6.82}, "notes_on_the_results": {"notes": ["Band gap by QSGW with the vertex: 6.65 eV, indirect, from a point near k = (0.09, 0.06, 0.02) to a point near k = (0.38, 0, −0.63). The least direct gap is 6.82 eV, at a point near k = (0.36, 0, −0.64). Here k is in the reciprocal axes of the conventional cell.", "Between the two edge states HSE06 gives a gap of 5.04 eV, one step of GW from it gives 6.35, QSGW gives 7.05 and QSGW with the vertex gives 6.65."], "on_the_method": {"uncertainty_of_the_calculation": {"band gap": "0.41 eV"}}}, "run_times": {"this_calculation": ["Our DFT code, G₀W₀@HSE06 quasiparticle energies with their ground state, 2 runs (20 atoms, 792 bands, 100 eV screening cutoff): 6.4 min (10 k-points) and 13 min (18 k-points) on 16 vCPUs (AMD EPYC).", "Our DFT code, G₀W₀@r²SCAN quasiparticle energies with their ground state, 2 runs (20 atoms, 4 k-points): 96 s (792 bands, 100 eV screening cutoff) and 3.1 min (844 bands, 105 eV screening cutoff) on 4 vCPUs (AMD EPYC).", "Our DFT code, G₀W₀@r²SCAN quasiparticle energies with their ground state (20 atoms, 4 k-points, 1,570 bands, 165 eV screening cutoff): 2.7 min on 16 vCPUs (AMD EPYC).", "Our DFT code, G₀W₀@r²SCAN quasiparticle energies with their ground state (20 atoms, 4 k-points, 3,012 bands, 260 eV screening cutoff): 9.5 min on 60 vCPUs (AMD EPYC).", "Our DFT code, r²SCAN+rVV10 single point with band energies (20 atoms, 30 k-points, bands at 13 k-points): 10 s on 16 vCPUs (AMD EPYC).", "Our DFT code, r²SCAN+rVV10 single point with band energies (20 atoms, 30 k-points, bands at 2 k-points): 25 s on 4 vCPUs (Intel Xeon)."]}}